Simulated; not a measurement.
{"formula": "SnV2O7", "space_group": "Pa-3", "property": "Bader charges", "method": {"name": "r²SCAN, with Bader's analysis of the density", "program": "our DFT code", "known_error": "In our tests on over 100 crystals, our DFT code's and VASP's mean charges of an element differed by 0.01 e in the median, and by about 0.3 e at most, in perchlorates, where our DFT code's match a calculation with all the electrons."}, "notes": ["A Bader charge is not an oxidation state: in a salt it's usually smaller, and in an alloy it also counts how the atoms share the space.", "Our own script averages the atoms' charges, and gives any maximum of the density on a bond between two like atoms of a non-metal or metalloid to those atoms.", "The values leave out spin–orbit coupling.", "The remaining notes are on the crystal's structure and ground state.", "In our tests on thirteen oxides of pentavalent V, the gap in r²SCAN was from 13% narrower than the measured one to 30% wider, and more often wider."], "structure": {"cell": {"a": 8.77}, "sites": [["Sn", "4a", 0, 0, 0], ["V", "8c", 0.3839, 0.3839, 0.3839], ["O", "4b", 0.5, 0.5, 0.5], ["O", "24d", 0.0616, 0.7011, 0.4033]], "relaxed_in": "r²SCAN", "starting_structure": "a calculated one from the Materials Project"}, "values": {"mean_charges_e": {"Sn": 2.74, "V": 2.34, "O": -1.06}, "mean_basin_volumes_Å3": {"Sn": 9.6, "V": 7.8, "O": 18.5}}, "ground_state": {"method": "r²SCAN", "program": "our DFT code", "energy_above_hull_meV_per_atom": 0, "magnetic_order": "none"}, "notes_on_the_results": {"notes": ["The basins leave out 9% of the cell, where the density is under 0.001 electrons per bohr³."]}, "run_times": {"this_property": ["Our DFT code, r²SCAN single point with Bader charges (40 atoms, 54 k-points): 50 s on 4 vCPUs (AMD EPYC)."]}}